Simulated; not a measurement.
{"formula": "K3Au3Sb2", "space_group": "R-3m", "property": "point defect", "of": {"defect": "Te on Sb's site"}, "method": {"name": "r²SCAN+rVV10 supercell at one k-point, searched from several starting structures in PBEsol, corrected for its size, and set against HSE06's band edges", "program": "VASP 6.6.1, with our DFT code for the band edges and the permittivity, and pydefect 0.10.1 for the correction"}, "notes": ["Charges from +1 to −1 were calculated, in a supercell of 48 atoms whose images lie 11.8 Å apart. There, at one mean-value k-point, away from Γ, VASP relaxed ten defect structures with PBEsol, and then, with r²SCAN+rVV10, the best at each charge that the defect held. A relaxation stops, often at its first step in the second functional, once it is predicted to gain under 4 meV more in the first or 8 meV in the second, and that gain is counted. One that runs out of steps may have up to 50 meV left. The size correction (after Kumagai and Oba) uses a static permittivity of 14.5 to 17.2 by axis.", "Only the nearest neighbours are listed, so longer bonds may be left out.", "The remaining notes are on the crystal's structure and ground state.", "Without spin–orbit coupling, a narrow gap in r²SCAN+rVV10 of a compound of Sb, Te, Hg or Tl can be too wide as well as too narrow.", "With spin–orbit coupling a gap in r²SCAN+rVV10 is usually too narrow, so it needn't be nearer the real one than the gap without."], "structure": {"cell": {"a": 6.154, "c": 21.542}, "sites": [["K", "3a", 0, 0, 0], ["K", "6c", 0, 0, 0.4204], ["Au", "9d", 0.5, 0, 0.5], ["Sb", "6c", 0, 0, 0.2599]], "relaxed_in": "r²SCAN+rVV10", "starting_structure": "a measured one from the Crystallography Open Database"}, "values": {"host_band_gap_eV": 1.39, "stable_charges": [1, 0], "transition_levels": [{"charges": "+1/0", "above_valence_band_eV": 1.38, "below_conduction_band_eV": 0.01, "kind": "shallow donor"}], "formation_energy_with_fermi_level_at_valence_band_top_eV": {"+1": -0.24, "0": 1.14, "-1": 2.64}, "formation_energy_with_fermi_level_in_mid_gap_eV": 0.46, "growth_for_these_energies": {"favours_the_defect": "most", "chemical_potentials_from_elements_at_0_K_eV": {"Te": -1.27, "Sb": -0.25}, "in_equilibrium_with": ["solid KAu₅ from the Materials Project", "solid K₂Au₃Sb₂ (structure by analogy)", "solid K₂Te from the Materials Project"]}}, "ground_state": {"method": "r²SCAN+rVV10", "program": "our DFT code", "energy_above_hull_meV_per_atom": 0, "magnetic_order": "none"}, "notes_on_the_results": {"notes": ["Aligned by the mean electrostatic potential, HSE06's valence-band top lies 0.21 eV below r²SCAN+rVV10's, and its conduction-band bottom 0.06 eV above r²SCAN+rVV10's, whose gap is 1.12 eV with the supercell's settings. These values leave out spin–orbit coupling, which narrows the ground state's gap by 0.31 eV. Unless it is said below, a deep level stays put while those edges move, so its depth changes by that edge's shift.", "The level (+1/0) is shallow: no deeper state of its electron was found by a search that began in PBEsol, and a hydrogen-like model with a calculated band mass of 0.22 free-electron masses binds it by roughly 0.013 eV. No negative state was found to be stable in the gap (though the crossing (+1/−1) lies only 0.05 eV inside the conduction band).", "At a charge of +1, it has 3 Au at 2.74 Å and 4 K at 3.45 to 3.58 Å, where Sb had 3 Au at 2.68 Å and 4 K at 3.46 to 3.57 Å.", "At a charge of −1 it or the atoms near it can rearrange, but the best such structure that was found misses being stable by 0.10 eV where it comes nearest: it has 3 Au at 2.76 to 3.70 Å and 7 K at 3.24 to 3.81 Å, where Sb had 3 Au at 2.68 Å and 6 K at 3.46 to 3.89 Å, and lies 0.5 Å off the site, and 2 Au atoms have moved 0.7 to 1.0 Å off their sites.", "With the Fermi level less than 0.24 eV above the valence-band top its energy is below zero, so it would form until it had pushed the Fermi level back."], "on_the_method": {"known_error": "Twenty donors' levels were 0.15 eV from measured ones on average, but the seven deeper than 0.1 eV were 0.4 off and the worst 1.4; formation energies were 0.5 eV off for Schottky and Frenkel pairs, nearly all in halides, and a like calculation of neutral oxygen vacancies was 0.8 eV off."}}, "run_times": {"this_property": ["Our DFT code, r²SCAN single point, 2 runs (8 atoms): 7 s (50 k-points) and 10 s (196 k-points) on 4 vCPUs (AMD EPYC).", "Our DFT code, r²SCAN single point with band energies, 2 runs (8 atoms, 50 k-points): 9 s (bands at 26 k-points) and 13 s (bands at 48 k-points) on 4 vCPUs (AMD EPYC).", "Our DFT code, HSE06 single point with band energies (8 atoms, 108 k-points, bands at 2 k-points): 86 s on 16 vCPUs (Intel Xeon).", "Our DFT code, r²SCAN single point with band energies (8 atoms, 108 k-points, bands at 4 k-points): 8 s on 4 vCPUs (Intel Xeon).", "Our DFT code, r²SCAN DFPT Γ-point phonons, permittivity and Born charges with their ground state (8 atoms, 108 k-points, 7×7×7 k-mesh for the density and further k-points of its own for the field's response): 2.6 min on 16 vCPUs (Intel Xeon).", "pydefect, finite-size charge corrections, 10 runs: 2 to 3 s each on 4 vCPUs, summing to 26 s.", "Its runs, timed or not, include those on the perfect crystal, and any on an element, but not those behind its hull of competing phases."]}}